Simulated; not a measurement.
{"formula": "CoRuO4", "space_group": "P2_1/c", "property": "band gap", "method": {"name": "HSE06, without phonons or spin–orbit coupling", "program": "dft", "known_error": "In our tests on 44 magnetic insulators of 3d metals, HSE06 missed the measured gap, mostly an edge of absorption, by 0.7 eV on average, and was usually too wide."}, "notes": ["Whether the gap is direct is judged in the zone of the magnetic cell, which is twice as large as the crystal's primitive cell and folds its bands.", "An atomic sphere holds only a third to three quarters of a 4d or 5d ion's spin.", "The remaining notes are on the crystal's structure and ground state.", "r²SCAN+U can choose the wrong magnetic order, or give one to a crystal that really has none."], "caution": "Some of these results are doubtful; see the notes after them.", "values": {"band_gap_eV": 1.61, "gap_type": "indirect", "least_direct_gap_eV": 1.68, "sizes_of_the_largest_moments_within_atomic_spheres_μB": {"Co": 2.98, "Ru": 1.47, "O": 0.11}}, "structure": {"cell": {"a": 5.414, "b": 4.484, "c": 5.472, "beta": 112.1}, "sites": [["Co", "2a", 0, 0, 0], ["Ru", "2d", 0.5, 0, 0.5], ["O", "4e", 0.1641, 0.202, 0.3649], ["O", "4e", 0.3489, 0.71, 0.6665]], "relaxed_in": "r²SCAN+U (U = 2.3 eV on Co)", "starting_structure": "a calculated one from the Alexandria database"}, "ground_state": {"method": "r²SCAN+U", "program": "dft", "energy_above_hull_meV_per_atom": 38, "band_gap_eV": 0.36, "magnetic_order": "antiferromagnetic", "kind_of_order_is_decided_in_this_method": false}, "notes_on_the_results": {"notes": ["HSE06's state is the lower of two that were found with the d or f orbitals filled differently, by 82 meV per atom.", "HSE06 can hold up moments and open a false gap in a compound of a 4d or 5d metal that is really a metal, as many ruthenates and molybdates are.", "The remaining notes are on the crystal's structure and ground state.", "Another structure of this formula, one from our own calculations in space group Cmmm, lies 8 meV per atom below the crystal.", "In its magnetic order, a distortion shifts atoms by up to 0.04 Å, which is averaged out in the structure that is given.", "The ground state leaves out spin–orbit coupling, which is strong on Ru, and can change or remove the moments, and with them the order and any gap."]}, "run_times": {"this_property": ["HSE06 single point with band energies, 2 runs (24 atoms, 32 k-points, bands at 11 k-points, spin-polarised): 90 s to 2.7 min each on 16 vCPUs (AMD EPYC).", "PBEsol+U single point, 2 runs (24 atoms, 12 k-points, spin-polarised): 11 to 16 s each on 4 vCPUs (AMD EPYC).", "PBEsol+U search for the lowest filling of the orbitals (24 atoms, 12 k-points, spin-polarised, light settings): 75 s on 4 vCPUs (AMD EPYC).", "Together these used 74 vCPU-minutes."]}}